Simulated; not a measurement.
{"formula": "Yb2ScSbO6", "space_group": "P2_1/c", "property": "electric field gradients and quadrupole couplings", "method": {"name": "r²SCAN", "program": "dft", "known_error": "In our tests on 74 crystals, 83 quadrupole couplings of various elements lay typically 10% from the measured ones, and within 25% four times in five, though small ones can be far off."}, "notes": ["The gradients are for atoms at rest. Vzz is the tensor's principal value of largest size. A coupling is the size of eQVzz/h, for the isotope's tabulated quadrupole moment Q (Stone, IAEA, INDC(NDS)-0833, 2021). A site's number counts its element's sites in the structure's order.", "Spin–orbit coupling is left out, which can move the gradients at and beside Yb and Sb. In our tests it moved some heavy elements' by next to nothing, and Bi's in Bi₂Se₃ by over half.", "The remaining notes are on the crystal's structure and ground state.", "r²SCAN binds trivalent Yb too weakly, by about 0.6 eV for each Yb atom beyond its usual error, and divalent YbCl₂ by 0.4, in our tests against measurement."], "caution": "Some of these results are doubtful; see the notes after them.", "structure": {"cell": {"a": 5.499, "b": 5.703, "c": 9.616, "beta": 124.7}, "sites": [["Yb", "4e", 0.2331, 0.0561, 0.75], ["Sc", "2a", 0, 0, 0], ["Sb", "2d", 0.5, 0, 0.5], ["O", "4e", 0.1494, 0.1958, 0.4443], ["O", "4e", 0.2493, 0.708, 0.4411], ["O", "4e", 0.3656, 0.039, 0.2566]], "relaxed_in": "r²SCAN", "starting_structure": "a guess, made by putting other elements into another crystal's structure, and relaxing or resizing it with learned potentials"}, "values": {"sites": {"Yb": {"Vzz_1e21_V_per_m2": null}, "Sc": {"Vzz_1e21_V_per_m2": 0.74, "asymmetry": 0.58, "isotope": "45Sc", "quadrupole_coupling_size_MHz": 3.92, "highest_NQR_line_MHz": 0.811}, "Sb": {"Vzz_1e21_V_per_m2": -1.8, "asymmetry": 0.73, "Vzz_axis": "at 39° to its shortest bond (to O)", "isotope": "121Sb", "quadrupole_coupling_size_MHz": 23.6, "highest_NQR_line_MHz": 6.54}, "O1": {"Vzz_1e21_V_per_m2": 6.99, "asymmetry": 0.3, "isotope": "17O", "quadrupole_coupling_size_MHz": 4.33, "highest_NQR_line_MHz": 1.28}, "O2": {"Vzz_1e21_V_per_m2": 7.11, "asymmetry": 0.32, "isotope": "17O", "quadrupole_coupling_size_MHz": 4.4, "highest_NQR_line_MHz": 1.29}, "O3": {"Vzz_1e21_V_per_m2": 7.43, "asymmetry": 0.13, "isotope": "17O", "quadrupole_coupling_size_MHz": 4.6, "highest_NQR_line_MHz": 1.38}}}, "ground_state": {"method": "r²SCAN", "program": "dft", "energy_above_hull_meV_per_atom": 168, "magnetic_order": "none"}, "notes_on_the_results": {"notes": ["In 10²¹ V/m², Vzz comes out as −15.4 (asymmetry 0.36) at Yb. That isn't given as a value, since the f shell may be partly filled, and this calculation can't be relied on for which of its orbitals are filled.", "By Löwdin's projections, Sb's p orbital along the axis of Vzz holds 0.59 electrons, and the two across it 0.58 each on average. These counts move charge from anions to cations, so they compare only between sites with like neighbours, and to about 0.03 electron. In our tests an imbalance of under 0.2 electron followed the gradient poorly.", "At Sc, O1, O2 and O3, a coarser mesh of k-points may change the gradient by up to a quarter, or by 0.04 × 10²¹ V/m² where it is small.", "The remaining notes are on the crystal's structure and ground state.", "r²SCAN puts ytterbium's filled 4f states too high, which often closes a gap. In that functional the crystal's electrons nearly fill whole bands, so the real one may well be a semiconductor.", "Spin–orbit coupling takes the ground state's density of states at the Fermi level from 0.44 to 0.94 per eV per atom. So large a change may come from a sharp peak, and is then unreliable."]}, "run_times": {"this_property": ["r²SCAN single point with electric field gradients, 2 runs (20 atoms): 54 s (350 k-points) and 2.4 min (768 k-points) on 16 vCPUs (Intel Xeon).", "r²SCAN single point (20 atoms, 350 k-points): 44 s on 16 vCPUs (Intel Xeon).", "Together these used 64 vCPU-minutes."]}}